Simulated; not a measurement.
{"formula": "Sr4Fe3InO12", "space_group": "Im-3m", "property": "magnetic ground state among collinear orders", "method": {"name": "r²SCAN+U (U = 2.5 eV on Fe)", "program": "dft", "known_error": "On oxides and halides with a U in our tests, it told rightly whether a magnet has a net moment or is an antiferromagnet in 158 of 184, missed measured ordered moments by 0.3 μB on average, and gave an order to 10 of 11 that really have none. Its competing phases and elements may have used any of our builds. Put on one zero, their energies agreed within 0.13 meV per atom in nine of ten, but about one magnetic run in fifty ended in another state."}, "notes": ["The moments are spins alone, and a site's is that within a sphere whose radius is about 0.4 of its atom's shortest bond.", "The polarisation is averaged over about 0.1 eV."], "caution": "Some of these results are doubtful; see the notes after them.", "structure": {"cell": {"a": 7.819}, "sites": [["Sr", "8c", 0.25, 0.25, 0.25], ["Fe", "6b", 0, 0.5, 0.5], ["In", "2a", 0, 0, 0], ["O", "12d", 0.25, 0, 0.5], ["O", "12e", 0.2663, 0, 0]], "relaxed_in": "r²SCAN+U (U = 2.5 eV on Fe)", "starting_structure": "a calculated one from the Alexandria database"}, "values": {"magnetic_order": "ferromagnetic", "kind_of_order_is_decided_in_this_method": true, "net_moment_μB_per_formula_unit": 11.0, "magnetisation_T": 0.54, "site_moments_μB": {"Fe": 3.25}, "spin_polarisation_at_fermi_level_percent": 71, "whole_band_gap_of_the_insulating_spin_eV": 1.57, "list_of_orders": [{"order": "parallel spins", "energy_meV_per_magnetic_atom": 0}, {"order": "spins opposed in 1/6 of the Fe–Fe pairs at 3.91 Å and 1/3 at 5.53 Å", "energy_meV_per_magnetic_atom": 44}, {"order": "spins opposed in 1/3 of the Fe–Fe pairs at 3.91 Å and half at 5.53 Å", "energy_meV_per_magnetic_atom": 97}, {"order": "spins opposed in 1/3 of the Fe–Fe pairs at 3.91 Å and 2/3 at 5.53 Å", "energy_meV_per_magnetic_atom": 109}, {"order": "spins opposed in all of the Fe–Fe pairs at 3.91 Å and none at 5.53 Å", "energy_meV_per_magnetic_atom": 275}]}, "ground_state": {"method": "r²SCAN+U", "program": "dft", "energy_above_hull_meV_per_atom": 39}, "notes_on_the_results": {"notes": ["By their coarse meshes of k-points, the list's energies can be several meV off.", "The pairs that O bridges at over 140° are Fe–O–Fe at 3.91 Å (180°).", "This is the lowest state found from seven collinear starts. The list's distances and energies, per Fe, are from rougher runs with fewer k-points, on the structure relaxed from parallel spins. With the two compared states relaxed and with the full k-points, the best other state of short period (spins opposed in 1/3 of the pairs at 3.91 Å and half at 5.53 Å) lies 92 meV per Fe higher. An order that turns over less often, as with two layers up and two down, or unevenly, as with one spin in four, lies closer to parallel spins, at +41 meV per Fe with the full k-points, but isn't counted as the best other state. The list leaves out further states, from +194 up.", "The Fe ions lie on a symmetry axis and, by a rough count from the net moment, may have their d level partly filled, and no run started from a Jahn–Teller distortion that alternates from ion to ion. So r²SCAN+U could have missed a gap that needs such a distortion, or an order of the orbitals or charges.", "The electrons with a U may settle in several states, and this is the lowest that a search found in this cell.", "It is a half-metal, with its gap in the minority spin. The polarisation's average reaches an edge of that gap, so the polarisation isn't a half-metal's 100% in the other spin, and the crystal may only be near one.", "The crystal comes out as a metal with its U, which suits insulators: a U favours moments, and an order of charges or orbitals that would open a gap can be missed."]}}